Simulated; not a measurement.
{"formula": "Fe6OF11", "space_group": "P1", "property": "band gap", "method": {"name": "HSE06, without phonons or spin–orbit coupling", "program": "dft", "known_error": "In our tests on 44 magnetic insulators of 3d metals, HSE06 missed the measured gap, mostly an edge of absorption, by 0.7 eV on average, and was usually too wide."}, "notes": ["Whether the gap is direct is left open, since the calculated cell is nearly 3 copies of a smaller one, whose bands it folds together.", "The remaining notes are on the crystal's structure and ground state.", "r²SCAN+U can choose the wrong magnetic order, or give one to a crystal that really has none."], "values": {"band_gap_eV": 1.82, "gap_type": null, "least_direct_gap_eV": null, "sizes_of_the_largest_moments_within_atomic_spheres_μB": {"Fe": 3.88, "O": 0.24}}, "structure": {"cell": {"a": 4.712, "b": 5.72, "c": 8.026, "alpha": 88.95, "beta": 89.67, "gamma": 89.43}, "sites": [["Fe", "1a", 0, 0, 0], ["Fe", "1a", 0.0052, 0.3119, 0.6856], ["Fe", "1a", 0.0273, 0.6422, 0.3323], ["Fe", "1a", 0.5164, 0.1481, 0.3422], ["Fe", "1a", 0.5247, 0.8058, 0.6715], ["Fe", "1a", 0.5325, 0.4645, -0.0001], ["O", "1a", 0.8201, 0.2588, 0.9159], ["F", "1a", 0.2117, 0.3413, 0.4432], ["F", "1a", 0.221, 0.6928, 0.0918], ["F", "1a", 0.2261, 0.9948, 0.7866], ["F", "1a", 0.3059, 0.1727, 0.1116], ["F", "1a", 0.3215, 0.8415, 0.4358], ["F", "1a", 0.325, 0.5063, 0.7673], ["F", "1a", 0.7086, 0.4546, 0.2454], ["F", "1a", 0.7248, 0.1053, 0.5706], ["F", "1a", 0.7358, 0.7721, 0.9057], ["F", "1a", 0.8212, 0.9522, 0.227], ["F", "1a", 0.826, 0.6126, 0.5691]], "relaxed_in": "r²SCAN+U (U = 2.5 eV on Fe)", "starting_structure": "a calculated one from the Alexandria database"}, "ground_state": {"method": "r²SCAN+U", "program": "dft", "energy_above_hull_meV_per_atom": 23, "band_gap_eV": 1.22, "magnetic_order": "ferrimagnetic"}, "run_times": {"this_property": ["HSE06 single point with band energies (18 atoms, 40 k-points, bands at 4 k-points, spin-polarised): 1.7 min on 16 vCPUs (AMD EPYC)."]}}